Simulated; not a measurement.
{"formula": "C5H7N3O2", "space_group": "P-1", "property": "spin–orbit splittings at the band edges", "method": {"name": "r²SCAN with spin–orbit coupling", "program": "dft", "known_error": "In our tests on 11 semiconductors with no atom heavier than tellurium, r²SCAN's split-off energies were typically 5% under the measured ones (in Carrier and Wei, arXiv:cond-mat/0403409), while its gaps are usually too narrow, and its spin splittings have had only one test against measurement (Sakano et al., arXiv:1205.3005)."}, "notes": ["The bands, and so the gap, were made self-consistent with spin–orbit coupling, with no atom moved.", "The crystal has an inversion, which with time reversal keeps every level twofold, so no band's spins are split.", "Coordinates of k are in the reciprocal axes of the conventional cell.", "The remaining notes are on the crystal's structure and ground state.", "In a crystal of molecules, the gap in r²SCAN+rVV10 was typically 35 to 45% narrower than by G₀W₀ in our tests."], "structure": {"cell": {"a": 5.631, "b": 6.808, "c": 8.543, "alpha": 69.13, "beta": 86.45, "gamma": 74.84}, "sites": [["C", "2i", -0.0056, 0.2557, 0.1838], ["C", "2i", 0.0375, 0.2542, 0.351], ["C", "2i", 0.2589, 0.2399, 0.4214], ["C", "2i", 0.2896, 0.7272, 0.0122], ["C", "2i", 0.3646, 0.219, 0.7098], ["H", "2i", 0.1919, 0.8812, 0.0251], ["H", "2i", 0.2317, 0.5947, 0.1078], ["H", "2i", 0.2494, 0.2364, 0.8135], ["H", "2i", 0.442, 0.2368, 0.3745], ["H", "2i", 0.4868, 0.7041, 0.0187], ["H", "2i", 0.4582, 0.3489, 0.6637], ["H", "2i", 0.5005, 0.0621, 0.7501], ["O", "2i", 0.1569, 0.2431, 0.0842], ["O", "2i", 0.2398, 0.7294, 0.8474], ["N", "2i", 0.0376, 0.7557, 0.3955], ["N", "2i", 0.1382, 0.7433, 0.5327], ["N", "2i", 0.2039, 0.2339, 0.5774]], "relaxed_in": "r²SCAN+rVV10", "starting_structure": "a measured one from the Crystallography Open Database"}, "values": {"r²SCAN_gap_without_the_coupling_eV": 4.28, "r²SCAN_gap_with_the_coupling_eV": 4.28, "valence_top_at": "zone-boundary point k = (0.5, 0, −0.5)", "conduction_bottom_at": "zone-boundary point k = (0, 0, 0.5)", "valence_spin_splitting_meV": 0, "valence_spin_splitting_coefficient_α_eV_Å": 0, "conduction_spin_splitting_meV": 0, "conduction_spin_splitting_coefficient_α_eV_Å": 0}, "ground_state": {"method": "r²SCAN+rVV10", "program": "dft", "energy_above_hull_meV_per_atom": 281, "magnetic_order": "none"}, "notes_on_the_results": {"notes": ["Without the coupling, neither edge is a threefold level that lies clear of the other bands, so no split-off energy is given.", "The remaining notes are on the crystal's structure and ground state.", "Its volume ends 9% smaller than in the measured structure from which it began. The calculation leaves out thermal and zero-point expansion."]}, "run_times": {"this_property": ["r²SCAN single point, 2 runs (34 atoms): 6 s (36 k-points) and 10 s (140 k-points) on 16 vCPUs (AMD EPYC).", "r²SCAN single point with band energies, 2 runs (34 atoms, 36 k-points): 9 s (bands at 30 k-points) and 11 s (bands at 141 k-points) on 16 vCPUs (AMD EPYC).", "r²SCAN+SOC single point with band energies (34 atoms, 36 k-points, with a search for the band edges over many further k-points): 15 s on 16 vCPUs (AMD EPYC).", "Together these used 14 vCPU-minutes."]}}